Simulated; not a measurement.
{"formula": "MgZnNiF6", "space_group": "P-31c", "property": "relaxed structure and formation energy", "method": {"name": "r²SCAN+U (U = 2.4 eV on Ni)", "program": "dft", "known_error": "On oxides and halides with a U in our tests, it missed measured formation enthalpies by 0.03 eV per atom and volumes by 1% on average. Its competing phases and elements may have used any of our builds. Put on one zero, their energies agreed within 0.13 meV per atom in nine of ten, but about one magnetic run in fifty ended in another state."}, "notes": ["A learned potential took the relaxation's first steps, and DFT finished it. No distortion of lower symmetry was looked for, except any that an order of spins or orbitals brings, so the crystal may be unstable against one.", "The hull is built from a list of measured and predicted phases of these elements, in the same method. Most of those were relaxed by a learned potential and then loosely by DFT, which in a few left the potential's cell as it was.", "The energies of the metals with a U, and of O₂, F₂ and Cl₂, each have a shift that is fitted to measured formation enthalpies.", "In our tests on fluorides of Cr and Co, the method favoured the metal's higher valence by about 0.2 eV per metal atom, which bears on the energy above the hull.", "Through its 6 F, Mg shares edges with 3 Zn, and corners with 6 Ni. Through its 6 F, Zn shares edges with 3 Mg, and corners with 6 Ni. Through its 6 F, Ni shares corners with 6 Mg and 6 Zn.", "The formation energy is relative to hcp Mg, hcp Zn, Ni's fitted energy and F₂'s fitted energy.", "Our list of phases has no other structure of this formula, so none was compared.", "In our tests on five chlorides and bromides, the gap in r²SCAN with a U was up to 1.5 eV too narrow. We have tested no fluoride, whose gap may be several eV too narrow.", "r²SCAN+U can choose the wrong magnetic order, or give one to a crystal that really has none."], "values": {"formation_energy_eV_per_atom": -2.88, "energy_above_hull_meV_per_atom": 41, "band_gap_eV": 5.33, "gap_is_direct": false, "least_direct_gap_eV": 5.36, "density_g_per_cm3": 4.43, "volume_Å3_per_atom": 10.93, "magnetic_order": "antiferromagnetic", "kind_of_order_is_decided_in_this_method": true, "net_moment_μB_per_formula_unit": 0.0, "dimensions_of_bonding": 3, "is_polar": false, "nearest_neighbours_Å": {"Mg–F": 1.98, "Ni–F": 2.03, "Zn–F": 2.03}, "neighbours": {"Mg": "6 F at 1.98 Å [MgF₆ octahedron, angles 85 to 94°]", "Zn": "6 F at 2.03 Å [ZnF₆ octahedron, angles 85 to 95°]", "Ni": "6 F at 2.03 Å [NiF₆ octahedron]", "F": "1 Mg at 1.98 Å, 1 Zn at 2.03 Å and 1 Ni at 2.03 Å"}, "shortest_distances_of_other_pairs_Å": {"Mg–Zn": 2.94, "Mg–Ni": 3.67, "Zn–Ni": 3.67}, "lowest_mixture_of_other_formulas": [{"formula": "MgF2", "space_group": "P4_2/mnm", "share_of_atoms": 0.333, "formation_energy_eV_per_atom": -3.849, "structure_is_from": "the Materials Project"}, {"formula": "NiF2", "space_group": "P4_2/mnm", "share_of_atoms": 0.333, "formation_energy_eV_per_atom": -2.309, "structure_is_from": "the Materials Project"}, {"formula": "ZnF2", "space_group": "P4_2/mnm", "share_of_atoms": 0.333, "formation_energy_eV_per_atom": -2.605, "structure_is_from": "the Materials Project"}], "energy_above_that_mixture_meV_per_atom": 41}, "structure": {"cell": {"a": 5.09, "c": 8.765}, "sites": [["Mg", "2c", "1/3", "2/3", 0.25], ["Zn", "2d", "2/3", "1/3", 0.25], ["Ni", "2b", 0, 0, 0], ["F", "12i", 0.0068, 0.3361, 0.1286]], "relaxed_in": "r²SCAN+U (U = 2.4 eV on Ni)", "before_relaxation": {"source": "a calculated one from the Alexandria database", "space_group": "P-31c", "cell": {"a": 5.166, "c": 8.892}, "sites": [["Mg", "2c", "1/3", "2/3", 0.25], ["Zn", "2d", "2/3", "1/3", 0.25], ["Ni", "2b", 0, 0, 0], ["F", "12i", 0.0078, 0.3355, 0.1286]]}}, "notes_on_the_results": {"notes": ["The lowest orders that were compared lie within 1 meV per magnetic atom of each other, so in this method the crystal would order only below about 10 K, if at all, unless other pairs of spins couple more strongly.", "Occupations of the d shells' natural orbitals, out of 1 for each spin, with U = 2.4 eV on Ni: Ni, majority 1.00 × 5 and minority 1.00 × 3, 0.09 × 2.", "The band gap is indirect, from Γ to a point near k = (0.42, −0.13, 0.33). The least direct gap lies at M. Here k is in the reciprocal axes of the conventional cell."]}, "run_times": {"relaxation_and_ground_state": ["The learned potential PET-OMat, first guess at the structure, which DFT may not use (18 atoms): 9 s on 4 vCPUs (AMD EPYC).", "r²SCAN+U single point, 6 runs (18 atoms): from 8 s (48 k-points, light settings) to 15 s (48 k-points, spin-polarised) on 4 vCPUs (AMD EPYC), summing to 63 s.", "r²SCAN+U single point, 7 runs (spin-polarised): from 12 s (36 atoms, 24 k-points, light settings) to 32 s (72 atoms, 24 k-points, light settings) on 16 vCPUs (AMD EPYC), summing to 2.1 min.", "r²SCAN+U relaxation (18 atoms, 48 k-points, spin-polarised, 6 steps): 9 s on 16 vCPUs (AMD EPYC).", "r²SCAN+U single point with band energies, 2 runs (18 atoms, 320 k-points, spin-polarised): 19 s (bands at 66 k-points) and 25 s (bands at 72 k-points) on 16 vCPUs (AMD EPYC).", "Together these used 52 vCPU-minutes."]}}